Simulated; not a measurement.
{"title": "The residual resistivity of Co (hcp) with N between the sites, 6.2 for each 100 of all its sites", "composition, at.%": {"Co": 94.1, "N": 5.9}, "the perfect crystal": "Co (hcp), P6_3/mmc (194)", "series": ["The residual resistivity of Co (hcp) with N between the sites", "The residual resistivity of Co (hcp) with defects, about 6 for each 100 of all the crystal's sites", "The residual resistivity of conductors with N between the sites, about 6 for each 100 of all the crystal's sites"], "method": "The Kubo–Greenwood formula, summed by our own script on the levels and velocities of plane-wave PAW DFT in VASP 6.6.1, in PBEsol, r²SCAN and LDA, all on structures that PBEsol relaxed at 520 eV on 2×2×2 k-points. Each method has one self-consistent run on each cell, on 8 other inequivalent k-points, at 400 eV, with a Gaussian smearing of 0.1 eV and the PBE PAW datasets N and Co. The moments are collinear and began parallel, but were free to turn over, and no other magnetic order was tried. Each spin's resistivity is fitted alone, and the two are combined in parallel, as if no spin flipped. PBEsol comes first, since r²SCAN tends to overestimate metals' moments. A periodic cell conducts perfectly by itself, so each one's conductivity, as a mean over directions, was summed with an added scattering rate η of 0.1 to 0.5 eV (a Lorentzian's half width), and fitted to 1/(ρ + aη) + cη. The result is the cells' mean ρ, and the extrapolation is our own. The atoms are at rest, so it leaves out phonons, as well as grain boundaries, surfaces, spin–orbit coupling and localisation beyond the cell.", "structures found by": "Three supercells of different shapes each had 192 Co sites. In each, 12 N atoms were put at random, but at least 2.45 Å apart, on images of one place. That place is the lowest that the learned potential PET-MAD found for a lone one, by relaxing it from 4 holes and points between neighbours. Each cell was shaken and relaxed on PET-MAD, and PBEsol then relaxed its atoms and its cell. The disorder is frozen in, and wasn't annealed. We didn't calculate whether the crystal would hold so much, or would hold it in this form, so a real film may instead have other defects, clusters or a second phase.", "our tests": "We compared about 680 of our results with about 3 defects for each 100 sites, in PBEsol, with the dilute limit by another method and program, which they needn't match exactly. In hosts with ample carriers, about 530 defects with no spin gave a median of 0.99 times that limit, with four fifths between 0.78 and 1.22 times, and all between 0.3 and 2.5. Another 70 weak scatterers, whose limit is under 5 µΩ·cm, gave 0.8 to 2.3 times, and 34 that were run with spin 0.2 to 1.9. In semimetals and other hosts with few carriers, 46 gave 0.1 to 3.3 times. That leaves out the cases that we call unresolved and ten whose guests lay in another place, and no larger amount was compared. The functionals share these errors, so their spread is no bound on them.", "lab check": "This method narrowly passed its lab check on crystals. r²SCAN (or PBEsol, for three with moments) was off by a factor of 1.32 on average, where our limit for passing is 1.35, against the measured residual resistivities of 21 crystals with 2 to 26% of vacancies or solutes. It gave 0.6 to 1.3 times the measured value, but 3.5 times for one nitride whose perfect crystal is unstable. It put in the right order all ten pairs that differ only in amount, and whose measured values differ by over 20%. None had interstitials or exchanged atoms, and none was of NiAl, TiN, Ru, Mo, Rh or Ir.", "doubts": ["Its moments began parallel, and its electrons' spins never flip. Unaligned moments or spin–orbit coupling could raise the value. r²SCAN tends to overestimate metals' moments.", "Some of these results are doubtful; see the notes after them."], "results": {"PBEsol": {"the residual resistivity, in µΩ·cm": 45.9, "the same from each cell alone, µΩ·cm": [45.1, 46.8, 45.8], "the same from η of 0.2 to 0.6 eV, µΩ·cm": 49.3, "the same for each spin alone, along the starting moments and against them, as a mean over the cells with spin, µΩ·cm": [94, 89], "the same for the perfect crystal, which should give zero, µΩ·cm": 0.3, "the perfect crystal's for each spin alone, µΩ·cm": [0.3, 3.0], "states at the Fermi level, per eV and atom": 0.91, "the perfect crystal's states there": 0.84, "mean and largest size of an atom's moment, μB": [1.38, 1.75], "each cell's net moment and the sum of its atoms' moments' sizes, μB": [[280.4, 281.1], [279.1, 279.8], [280.4, 281.2]]}, "r²SCAN": {"the residual resistivity, in µΩ·cm": 59.9, "the same from each cell alone, µΩ·cm": [59.2, 60.8, 59.8], "the same from η of 0.2 to 0.6 eV, µΩ·cm": 63.5, "the same for each spin alone, along the starting moments and against them, as a mean over the cells with spin, µΩ·cm": [160, 98], "the same for the perfect crystal, which should give zero, µΩ·cm": 0.0, "the perfect crystal's for each spin alone, µΩ·cm": [0.0, 4.3], "states at the Fermi level, per eV and atom": 0.77, "the perfect crystal's states there": 0.76, "mean and largest size of an atom's moment, μB": [1.63, 1.95], "each cell's net moment and the sum of its atoms' moments' sizes, μB": [[333.2, 333.2], [331.2, 331.2], [331.5, 331.5]]}, "LDA": {"the residual resistivity, in µΩ·cm": 43.0, "the same from each cell alone, µΩ·cm": [40.7, 45.0, 43.4], "the same from η of 0.2 to 0.6 eV, µΩ·cm": 46.6, "the same for each spin alone, along the starting moments and against them, as a mean over the cells with spin, µΩ·cm": [85, 87], "the same for the perfect crystal, which should give zero, µΩ·cm": 0.6, "the perfect crystal's for each spin alone, µΩ·cm": [0.8, 2.5], "states at the Fermi level, per eV and atom": 0.94, "the perfect crystal's states there": 0.88, "mean and largest size of an atom's moment, μB": [1.3, 1.66], "each cell's net moment and the sum of its atoms' moments' sizes, μB": [[265.1, 265.9], [264.3, 265.1], [265.1, 265.9]]}}, "the methods' range, as % of their mean": 34, "the resistivity over the number of defects for each 100 of all the sites, µΩ·cm": {"PBEsol": 7.3, "r²SCAN": 9.6, "LDA": 6.9}, "each element's rough share of the states at the Fermi level within the atoms' spheres, in PBEsol, %": {"Co": 99, "N": 1}, "the relaxed cells, in PBEsol": {"density, g/cm³": 9.26, "the perfect crystal's density, g/cm³": 9.47, "swelling over the perfect crystal with as many sites, % by volume (unsure by 0.5 points or more)": 3.8, "a guest's mean number of host atoms within 1.25 times its distance from the second nearest": {"Co": 6.0}, "the largest principal strain of any cell against the perfect crystal, at equal volumes, % (unsure by up to 2 points)": 0.1, "rms move of the atoms from their sites, Å": 0.07, "shortest and typical distance from an atom of the first element to the nearest of the second, Å": {"N–N": [2.53, 3.35], "N–Co": [1.79, 1.81], "Co–Co": [2.33, 2.4]}}, "the first cell": {"vectors, Å": [[11.171, 2.146, 4.012], [4.967, 0.005, -12.044], [-2.485, 12.904, -0.006]], "atoms, Å": [["N", -1.2, 6.45, -0.02], ["N", 9.91, 8.61, -4.0], ["N", 7.42, 8.67, -8.05], ["N", 12.37, 8.61, -8.06], ["N", 2.5, 4.26, -8.02], ["N", 8.72, 6.43, -8.02], ["N", 3.72, 2.11, -0.01], ["N", 1.23, 10.78, -0.04], ["N", 8.69, 2.12, -6.0], ["N", 3.74, 6.46, -6.0], ["N", 3.74, 6.45, -0.01], ["N", 9.93, 12.93, -6.03], ["Co", 4.96, 1.42, -11.05], ["Co", 6.19, 0.71, -9.02], ["Co", 1.23, 3.57, -3.02], ["Co", 2.42, 2.88, -1.06], ["Co", 6.17, 3.58, -11.04], ["Co", 7.43, 2.86, -9.03], ["Co", 5.04, 5.7, -11.02], ["Co", 6.2, 4.98, -9.03], ["Co", 3.73, 7.97, -11.02], ["Co", 4.93, 7.17, -9.05], ["Co", 3.78, 3.47, -6.98], ["Co", 4.97, 2.85, -5.0], ["Co", 3.73, 3.56, -3.03], ["Co", 5.04, 2.88, -1.04], ["Co", 3.74, 3.6, 1.04], ["Co", 9.97, 2.87, -9.04], ["Co", 2.4, 5.78, -7.02], ["Co", 3.73, 4.94, -4.96], ["Co", 2.47, 5.72, -3.03], ["Co", 3.74, 4.97, -1.08], ["Co", 2.43, 5.66, 1.0], ["Co", 8.71, 4.93, -9.06], ["Co", 1.24, 7.9, -3.05], ["Co", 2.43, 7.2, -1.06], ["Co", 6.19, 7.91, -11.06], ["Co", 7.35, 7.13, -9.1], ["Co", -0.01, 10.05, -3.05], ["Co", 1.24, 9.27, -1.08], ["Co", 4.88, 10.05, -11.04], ["Co", 6.11, 9.37, -9.08], ["Co", 3.68, 12.21, -11.04], ["Co", 4.94, 11.49, -9.02], ["Co", 6.18, 3.58, -7.02], ["Co", 7.38, 2.88, -4.96], ["Co", 6.21, 3.57, -3.0], ["Co", 7.47, 2.86, -1.0], ["Co", 6.26, 3.59, 1.01], ["Co", 12.43, 2.87, -9.06], ["Co", 5.07, 5.73, -7.03], ["Co", 6.23, 4.98, -4.97], ["Co", 5.0, 5.72, -3.01], ["Co", 6.26, 4.99, -1.02], ["Co", 5.06, 5.69, 1.01], ["Co", 11.24, 4.98, -9.05], ["Co", 3.7, 7.96, -7.07], ["Co", 5.01, 7.21, -4.94], ["Co", 3.72, 7.91, -3.02], ["Co", 5.05, 7.2, -1.05], ["Co", 3.75, 7.98, 0.99], ["Co", 9.99, 7.17, -9.1], ["Co", 2.46, 10.06, -7.03], ["Co", 3.7, 9.37, -5.0], ["Co", 2.49, 10.05, -3.05], ["Co", 3.76, 9.35, -1.06], ["Co", 2.55, 10.04, 0.99], ["Co", 8.73, 9.42, -9.08], ["Co", 1.25, 12.2, -7.02], ["Co", 2.47, 11.48, -5.03], ["Co", 1.24, 12.19, -3.08], ["Co", 2.54, 11.52, -1.08], ["Co", 1.23, 12.23, 1.06], ["Co", 7.45, 11.53, -9.05], ["Co", 2.47, 1.42, -3.04], ["Co", 3.73, 0.67, -1.11], ["Co", 7.38, 1.4, -11.0], ["Co", 6.2, 13.63, -9.03], ["Co", 8.7, 3.61, -7.04], ["Co", 9.99, 2.88, -4.95], ["Co", 8.69, 3.58, -2.97], ["Co", 9.94, 2.86, -0.99], ["Co", 8.71, 3.58, 1.0], ["Co", 9.94, 2.86, 2.99], ["Co", 7.42, 5.67, -6.96], ["Co", 8.69, 5.02, -4.96], ["Co", 7.44, 5.73, -2.99], ["Co", 8.7, 5.0, -0.99], ["Co", 7.48, 5.72, 0.98], ["Co", 8.71, 4.99, 2.99], ["Co", 6.15, 7.91, -6.98], ["Co", 7.4, 7.14, -4.98], ["Co", 6.21, 7.89, -3.0], ["Co", 7.45, 7.16, -0.99], ["Co", 6.26, 7.92, 0.96], ["Co", 7.44, 7.08, 2.94], ["Co", 4.91, 10.07, -7.01], ["Co", 6.18, 9.34, -5.0], ["Co", 4.96, 10.05, -3.02], ["Co", 6.21, 9.33, -1.02], ["Co", 4.97, 10.07, 0.95], ["Co", 11.11, 9.39, -9.12], ["Co", 3.7, 12.19, -7.03], ["Co", 4.96, 11.47, -5.02], ["Co", 3.73, 12.18, -3.04], ["Co", 4.98, 11.48, -1.02], ["Co", 3.77, 12.21, 0.99], ["Co", 9.93, 11.49, -9.07], ["Co", 4.96, 1.41, -7.02], ["Co", 3.68, 13.59, -5.01], ["Co", 4.98, 1.42, -3.03], ["Co", 3.77, 13.6, -1.03], ["Co", 5.04, 1.39, 1.04], ["Co", 8.71, 13.64, -9.07], ["Co", 11.22, 3.58, -7.04], ["Co", 12.42, 2.89, -4.99], ["Co", 11.17, 3.57, -2.97], ["Co", 12.41, 2.86, -1.0], ["Co", 11.18, 3.57, 1.0], ["Co", 1.2, 0.7, -1.03], ["Co", 10.01, 5.68, -6.97], ["Co", 11.15, 4.96, -5.0], ["Co", 9.93, 5.68, -2.97], ["Co", 11.17, 4.99, -0.98], ["Co", 9.94, 5.72, 0.99], ["Co", -0.01, 2.85, -1.01], ["Co", 8.74, 7.94, -6.95], ["Co", 9.93, 7.07, -4.97], ["Co", 8.62, 7.85, -2.95], ["Co", 9.92, 7.14, -0.97], ["Co", 8.71, 7.88, 0.96], ["Co", 9.97, 7.09, 2.95], ["Co", 7.42, 10.13, -6.97], ["Co", 8.61, 9.39, -5.0], ["Co", 7.4, 10.07, -2.98], ["Co", 8.67, 9.33, -1.0], ["Co", 7.44, 10.07, 0.94], ["Co", 8.69, 9.41, 2.88], ["Co", 6.19, 12.17, -7.04], ["Co", 7.4, 11.48, -4.97], ["Co", 6.19, 12.19, -2.98], ["Co", 7.45, 11.49, -1.01], ["Co", 6.21, 12.21, 0.98], ["Co", 7.45, 11.52, 2.95], ["Co", 7.37, 1.39, -7.05], ["Co", 6.19, 13.55, -4.95], ["Co", 7.43, 1.42, -2.99], ["Co", 6.21, 13.62, -1.0], ["Co", 7.47, 1.44, 0.99], ["Co", 6.22, 13.64, 2.97], ["Co", 13.66, 3.56, -7.05], ["Co", 3.73, 0.71, -9.03], ["Co", 13.64, 3.53, -2.99], ["Co", 3.72, 0.71, -5.02], ["Co", 12.43, 5.67, -7.03], ["Co", 13.66, 4.92, -5.06], ["Co", 12.35, 5.68, -2.94], ["Co", 2.48, 2.84, -5.0], ["Co", 11.15, 7.85, -6.97], ["Co", 12.35, 7.14, -5.04], ["Co", 11.19, 7.86, -2.92], ["Co", 1.2, 4.98, -4.96], ["Co", 11.19, 7.88, 0.97], ["Co", 1.24, 4.97, -1.06], ["Co", 9.92, 10.06, -7.02], ["Co", 11.21, 9.37, -5.04], ["Co", 9.92, 10.11, -2.94], ["Co", 11.17, 9.33, -0.99], ["Co", 9.94, 10.06, 0.94], ["Co", 0.05, 7.21, -1.09], ["Co", 8.62, 12.18, -7.08], ["Co", 9.92, 11.46, -4.96], ["Co", 8.67, 12.19, -2.98], ["Co", 9.92, 11.49, -1.0], ["Co", 8.69, 12.21, 0.97], ["Co", -1.28, 9.35, -1.07], ["Co", 9.96, 1.41, -7.09], ["Co", 8.65, 13.64, -4.93], ["Co", 7.43, 14.34, -2.96], ["Co", 8.68, 13.63, -1.01], ["Co", 7.45, 14.34, 0.99], ["Co", 8.68, 13.63, 2.98], ["Co", 14.91, 5.68, -7.04], ["Co", 5.0, 2.83, -9.05], ["Co", 13.65, 7.8, -6.98], ["Co", 3.81, 5.01, -9.04], ["Co", 12.38, 10.13, -7.02], ["Co", 2.46, 7.23, -9.04], ["Co", 12.39, 10.1, -3.01], ["Co", 2.41, 7.22, -4.97], ["Co", 11.23, 12.19, -7.1], ["Co", 12.43, 11.48, -5.01], ["Co", 11.16, 12.21, -2.99], ["Co", 1.23, 9.34, -5.03], ["Co", 9.94, 14.41, -7.09], ["Co", 11.23, 13.67, -4.97], ["Co", 9.92, 14.34, -2.99], ["Co", -0.01, 11.49, -5.03], ["Co", 9.91, 14.34, 0.97], ["Co", -0.07, 11.53, -1.09], ["Co", 13.64, 12.2, -7.05], ["Co", 3.69, 9.36, -9.03], ["Co", 12.44, 14.36, -7.06], ["Co", 2.48, 11.48, -9.04]]}, "notes_on_the_results": {"doubts": ["The methods differ by over 30%."]}, "run_times": ["relaxations with the learned potential PET-MAD, and not DFT, 5 runs (57 to 204 atoms): 24 to 40 s each on 4 vCPUs (AMD EPYC, Intel Xeon).", "PBEsol test for moments, in VASP, 4 runs (192 to 204 atoms): 2,437 to 4,336 s each on 32 vCPUs (AMD EPYC, Intel Xeon).", "PBEsol relaxation, in VASP, 8 runs (192 to 204 atoms): 1,416 to 7,561 s each on 32 vCPUs (AMD EPYC, Intel Xeon).", "r²SCAN single point with optical matrix elements, in VASP, 6 runs (192 to 204 atoms): 5,878 to 15,094 s each on 32 vCPUs (AMD EPYC, Intel Xeon).", "PBEsol single point with optical matrix elements, in VASP, 6 runs (192 to 204 atoms): 4,151 to 10,302 s each on 32 vCPUs (AMD EPYC).", "LDA single point with optical matrix elements, in VASP, 6 runs (192 to 204 atoms): 5,958 to 14,967 s each on 32 vCPUs (AMD EPYC, Intel Xeon)."]}